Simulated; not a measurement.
{"fragment": "NH3", "formula": "H3N", "face": "θ-CuAl₂(001)", "about": "Part of a network of reactions for the thermal atomic layer deposition of CuAl2 on itself. The slab was cut from the crystal at rev-vdW-DF2's lattice (a = 6.044, c = 4.870 Å), and is 7.1 Å thick, with its lowest 55% of atoms held and Al outermost. In rev-vdW-DF2 it had the lowest surface energy of 29 endings of 9 low-index faces that aren't polar, each in its smallest cell, at chemical potentials midway between those of the film's equilibria with its two neighbouring solids. In rev-vdW-DF2's tests of this slab with Cl, CO and an adatom, a finer k-mesh than the energies' moved an energy of adsorption by up to 0.07 eV (5.8%), a wider cell (where the site was the same) by 0.02 eV (1.8%), and more held layers by 0.10 eV (8.0%), where the percentages are of those energies' mean size. The film is taken to be this form of the crystal, though it may grow in another, or be amorphous.", "method": "Plane-wave PAW DFT. rev-vdW-DF2 made the structures and vibrations, from starts that learned potentials proposed, and r²SCAN+rVV10, optB88-vdW and RPBE are single points on those structures. optB88-vdW is close kin to rev-vdW-DF2, so their agreement shows little, and RPBE has no dispersion, so it binds large fragments too weakly. A star marks what is adsorbed. Each fragment is alone in its cell on a clean face, where a film that grows is crowded and rough. Energies are electronic, with no zero-point energy unless they say so. The slab is Al64Cu24, with its lowest 48 atoms held, in a cell of 1.46 nm² by 22.5 Å, with a dipole correction. Its k-mesh is 3×3 for structures and 3×3 for energies, which are extrapolated from a Gaussian smearing of 0.2 eV. Each energy had a search for lower electronic states. rev-vdW-DF2's also tested for a magnet, and the other methods have spin only where it found one. Free molecules and solids were relaxed in rev-vdW-DF2 too, in cells and meshes of their own, and each method has one cutoff for them and the slab. Atoms count as bonded within 1.22 times the sum of their covalent radii plus 0.1 Å, and hollows of different stacking aren't told apart. Wavenumbers are with the slab held still, so by the reduced mass the stretch of a bond to one of its atoms is too low, by up to about half where that atom is much the lighter.", "search": "The learned potential PET-MAD relaxed 32 starts, which were made by docking it at random sites. It then tried 16 changes to the lowest. Another learned potential relaxed 96 more starts. DFT relaxed 2 of the proposed structures.", "known_errors": ["Against 9 binding energies of H, O and small molecules on Ru, Rh and Ir, derived from measurements, the mean absolute error was 0.33 eV (29% of the mean size) in rev-vdW-DF2, 0.49 (43%) in r²SCAN+rVV10, 0.33 (29%) in optB88-vdW and 0.29 (25%) in RPBE. In rev-vdW-DF2, all of them were too strong. RPBE's error is mostly that of NH₃ and two alkanes, which it binds too weakly or not at all. In rev-vdW-DF2, 7 differences between them of over 0.2 eV (0.61 on average) were 25% off, and 100% had the right sign. So rev-vdW-DF2 missed our pass mark (0.2 eV and 25%, with differences under 50% off and 85% right in sign). Trends between faces are barely tested. No measured case had a halogen, a precursor or a large ligand, or was on Mo or a compound.", "A random 75 early fragments were searched again, about three times as hard and from another seed. In rev-vdW-DF2 that found a state over 0.1 eV lower (3% of a mean formation energy) in 6 of them, by at most 0.8 eV. The larger ones among them had had about 50 to 65 starts on PET-MAD, where later ones have 112."], "adsorption_energy_eV": {"reaction": "NH3(g) → NH3*", "rev-vdW-DF2": -0.91, "r²SCAN+rVV10": -1.02, "optB88-vdW": -0.91, "RPBE": -0.58, "range": "0.44 eV, 51% of their mean size (0.11 eV without RPBE)", "signs": "agree"}, "desorption": {"about": "Whole, by detailed balance with an ideal gas, assuming that every collision sticks with no barrier, on 15 sites a nm². It may react sooner. The adsorbate's atoms vibrate harmonically on a rigid slab, with imaginary modes and those under 50 cm⁻¹ raised to that, which understates the entropy of what is loosely bound.", "°C": [200, 300, 400], "rev-vdW-DF2_zero_point_change_on_adsorbing_eV": 0.1, "free_energy_of_adsorption_at_10_Pa_eV": {"rev-vdW-DF2": [0.23, 0.45, 0.66], "r²SCAN+rVV10": [0.12, 0.34, 0.56], "optB88-vdW": [0.23, 0.45, 0.66], "RPBE": [0.56, 0.78, 0.99]}, "log10_rate_constant_per_s": {"rev-vdW-DF2": [6.7, 8.2, 9.2], "r²SCAN+rVV10": [5.6, 7.3, 8.4], "optB88-vdW": [6.7, 8.2, 9.2], "RPBE": [10.2, 11.1, 11.7], "range": [4.6, 3.8, 3.3], "range_without_RPBE": [1.1, 0.9, 0.8]}}, "in_rev-vdW-DF2": {"bonded": "N to 1 Al", "bonds_to_the_slab_Å": {"N1–Al(s)": [2.08]}, "own_bonds_Å": {"N1–H2": 1.03, "N1–H3": 1.03, "N1–H4": 1.03}, "bader_charge_e": -0.08, "bader_charges_e": {"N1": -1.22, "H2": 0.38, "H3": 0.38, "H4": 0.38}, "work_function_eV": {"clean": 4.06, "with_it": 3.5}, "largest_move_of_a_slab_atom_Å": 0.21, "wavenumbers_cm-1": "84 121 128 304 592 597 1191 1566 1570 3241 3368 3416", "structure_Å": "N1 0.00 0.00 2.20; H2 -0.70 0.74 2.34; H3 -0.34 -0.86 2.66; H4 0.87 0.28 2.67; Al(s) 0.33 -0.32 0.18"}, "run_times": ["a search for a fragment's poses with the learned potential PET-MAD (92 atoms): 205 s on 16 vCPUs (AMD EPYC).", "relaxations with a learned potential, and not DFT (92 atoms): 12 s on one shared H100.", "rev-vdW-DF2 relaxation of a slab, 3 runs (88 to 92 atoms): 45 to 147 s each on 16 vCPUs (AMD EPYC).", "rev-vdW-DF2 single point on a slab, with a search for lower electronic states, 3 runs (88 to 92 atoms): 23 to 265 s each on 16 vCPUs (AMD EPYC).", "r²SCAN+rVV10 single point on a slab, with a search for lower electronic states, 2 runs (88 to 92 atoms): 96 to 155 s each on 16 vCPUs (AMD EPYC).", "optB88-vdW single point on a slab, with a search for lower electronic states, 2 runs (88 to 92 atoms): 29 to 64 s each on 16 vCPUs (AMD EPYC).", "RPBE single point on a slab, with a search for lower electronic states, 2 runs (88 to 92 atoms): 28 to 42 s each on 16 vCPUs (AMD EPYC).", "rev-vdW-DF2 force constants of an adsorbate by finite differences in the DFT code (92 atoms): 654 s on 16 vCPUs (AMD EPYC)."]}